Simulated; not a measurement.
{"formula": "Cu2NiSiS4", "space_group": "Fmm2", "property": "lattice thermal conductivity", "of": {"temperature_K": 600}, "method": {"name": "the phonons' Boltzmann equation with three-phonon, four-phonon and isotope scattering but none by electrons or spins, and wave-like tunnelling between branches, on forces from r²SCAN", "program": "The DFT code, phono3py 4.13 and FourPhonon 1.3, with our own scripts for the force constants", "known_error": "In our test on six metals, against the lattice's part in published calculations that have the electrons' scattering, three came within 15% and three were about 2 to 4 times too high, and four carbides and nitrides that we checked for their high values were 4 to 9 times too high."}, "notes": ["The crystal is taken as perfectly ordered, and any mixing of its elements on one kind of site, as in a solid solution, would usually lower the conductivity, and greatly if their masses differ widely.", "The conductivity is a mean over directions, for the perfect lattice as it is at 0 K, whether or not that survives to this temperature.", "The force constants were fitted to the forces in 86 randomly displaced supercells, without the long-range forces of Born charges, which need a gap.", "The forces are those of the antiferromagnetic state that was calculated, at 0 K. Heat that the spins carry is left out, and so is their scattering of phonons. That scattering would lower the lattice's part, above all where the spins are disordered.", "In r²SCAN the crystal has no gap, or one of under 0.1 eV. Heat that electrons carry, which is most of a good metal's, is left out, and so is their scattering of phonons. In our test, InAs, InSb and black phosphorus, whose calculated gaps are under 0.1 eV, came within 13% of their measured conductivities. Cu, TiC and θ-TaN came within 15% of the lattice's part in published calculations that have that scattering, but W was 4 times as high. Al was about 2 to 3.5 times as high as published even without it. TiN, HfN, TaC and NbC, which were checked for their high values, were 4 to 9 times as high as published lattice parts.", "The strongest bonds set the cubic forces' share, which says little of a loosely held atom.", "The carriers' medians are weighted by the heat that each mode carries, and that of the free path needn't be the product of the other two. These medians follow whichever modes still carry the heat, so more scattering can raise them.", "Branches are counted from the lowest at each wavevector.", "The phonons' mesh has 1,260 wavevectors, and a listed mode's share of the heat is that of all its equivalent wavevectors together. The modes nearest Γ also stand for the longer waves that the mesh misses, so their shares, and those of the lowest frequencies, depend on the mesh. The four-phonon rates are sampled at random, so the lifetime and share of a mode that is scattered mostly that way can be far off.", "Tunnelling between branches is in the conductivity, and is left out of the shares of the heat and of the medians.", "An element's sites are numbered in the order in which the structure lists them.", "The heat capacity and the diffusivity too are the vibrations' alone.", "The supercells' electrons are smeared by 0.2 eV, which weakens any anomaly that comes from the Fermi surface.", "Wavevectors q are in the reciprocal axes of the conventional cell.", "The remaining notes are on the crystal's structure and ground state.", "r²SCAN can give a metal moments that are too large, or that the real one lacks, and can choose the wrong order."], "caution": "Some of these results are doubtful; see the notes after them.", "structure": {"cell": {"a": 7.238, "b": 7.486, "c": 10.273}, "sites": [["Cu", "8b", 0.25, 0.25, 0], ["Ni", "4a", 0, 0, 0.2373], ["Si", "4a", 0, 0, 0.7539], ["S", "8c", 0, 0.2339, 0.6333], ["S", "8d", 0.2446, 0, 0.8735]], "relaxed_in": "r²SCAN", "starting_structure": "a calculated one from the Open Quantum Materials Database"}, "values": {"conductivity_W_per_m_K": 3.3, "conductivity_by_axis_W_per_m_K": {"a": 3.5, "b": 3.2, "c": 3.2}, "isotopically_pure_conductivity_W_per_m_K": 3.3, "conductivity_in_100_nm_grains_W_per_m_K": 2.0, "conductivity_by_axis_within_one_100_nm_grain_W_per_m_K": {"a": 2.1, "b": 2.2, "c": 1.8}, "frequency_below_which_heat_is_carried_in_100_nm_grains_cm-1": {"50%": 55, "90%": 107}, "percent_of_heat_by_the_lowest_three_branches_in_100_nm_grains": 85, "lattice_thermal_diffusivity_mm2_per_s": 1.4, "isochoric_heat_capacity_MJ_per_m3_K": 2.3, "heat_carriers": {"median_free_path_nm": 58, "median_speed_km_per_s": 2.9, "median_lifetime_ps": 17, "percent_of_heat_capacity_that_carries_half_the_heat": 0.37}, "frequency_below_which_heat_is_carried_cm-1": {"50%": 44, "90%": 82}, "percent_of_heat_by_frequency_cm-1": {"0 to 20": 6, "20 to 40": 37, "40 to 60": 32, "60 to 80": 15, "80 to 100": 3, "100 to 120": 2, "over 120": 5}, "percent_of_heat_by_branch": {"1": 31, "2": 32, "3": 28, "4": 1, "5": 1, "6": 1, "7 to 24": 6}, "modes_that_carry_the_most_heat": [{"branch": 3, "at": "q = (0, 0, 1/5)", "equivalent_wavevectors": 2, "frequency_cm-1": 35, "speed_km_per_s": 5.2, "lifetime_ps": 63, "percent_of_heat": 5.4}, {"branch": 3, "at": "q = (1/9, 0, 0)", "equivalent_wavevectors": 2, "frequency_cm-1": 30, "speed_km_per_s": 5.7, "lifetime_ps": 52, "percent_of_heat": 3.8}, {"branch": 3, "at": "q = (1/9, 0, 1/5)", "equivalent_wavevectors": 4, "frequency_cm-1": 49, "speed_km_per_s": 5.7, "lifetime_ps": 18, "percent_of_heat": 2.9}, {"branch": 2, "at": "q = (1/9, 0, 0)", "equivalent_wavevectors": 2, "frequency_cm-1": 18, "speed_km_per_s": 3.6, "lifetime_ps": 100, "percent_of_heat": 2.8}, {"branch": 3, "at": "q = (1/9, 1/7, 0)", "equivalent_wavevectors": 4, "frequency_cm-1": 44, "speed_km_per_s": 5.3, "lifetime_ps": 21, "percent_of_heat": 2.8}, {"branch": 3, "at": "q = (1/9, 1/7, 1/5)", "equivalent_wavevectors": 8, "frequency_cm-1": 58, "speed_km_per_s": 5.0, "lifetime_ps": 12, "percent_of_heat": 2.6}, {"branch": 3, "at": "q = (0, 1/7, 0)", "equivalent_wavevectors": 2, "frequency_cm-1": 39, "speed_km_per_s": 5.8, "lifetime_ps": 24, "percent_of_heat": 2.5}, {"branch": 2, "at": "q = (1/9, 1/7, 1/5)", "equivalent_wavevectors": 8, "frequency_cm-1": 36, "speed_km_per_s": 3.2, "lifetime_ps": 22, "percent_of_heat": 2.0}], "heat_capacity_weighted_anharmonic_linewidth_percent_of_frequency": 4.9, "cubic_forces_at_classical_thermal_displacements_percent_of_harmonic": 29, "four_phonon_percent_of_heat_carrying_phonons_scattering": 20, "tunnelling_percent_of_conductivity": 6}, "ground_state": {"method": "r²SCAN", "program": "dft", "energy_above_hull_meV_per_atom": 11, "magnetic_order": "antiferromagnetic"}, "notes_on_the_results": {"notes": ["The conductivity would be 25% higher without four-phonon scattering, and unchanged in the relaxation-time approximation.", "Our own correction for the longest sound waves, which phono3py's mesh samples poorly, gives 15% of the conductivity.", "The grains' walls are taken to scatter every phonon. The conductivity in grains includes 0.20 W/(m K) of tunnelling, which was calculated again with the walls' scattering added to the modes' widths. The values by axis within one grain include tunnelling.", "Tunnelling isn't calculated again for the mean values without four-phonon scattering and with one isotope of each element, but is held at 0.20 W/(m K).", "By the fitted force constants, the lowest optical mode at Γ is 85 cm⁻¹, moving the atoms mostly along b, with 40% of its kinetic energy on Cu, 32% on Ni and 25% on S (21% on S1); and the lowest mode of the waves that double the cell, at the zone-boundary point q = (1, 0, 0), is 62 cm⁻¹, with 79% of its kinetic energy on Cu and 21% on S (14% on S1). A mode can be low because its atoms are heavy, so these shares needn't show which atom is held most loosely.", "At 600 K its phonons are strongly damped. Heat then also shifts their frequencies, which is left out, and can change the value by a third or more.", "A separate calculation of its harmonic spectrum, by frozen waves, found no imaginary mode at its own wavevectors.", "The remaining notes are on the crystal's structure and ground state.", "The crystal's relaxation began in space group I-42m with 8 atoms in the primitive cell, and didn't keep that symmetry.", "The ground state's bands, in r²SCAN, touch or overlap only slightly, and that functional can close a real gap."]}, "run_times": {"this_property": ["Drawing of randomly displaced supercells: 2 s on 4 vCPUs (AMD EPYC).", "r²SCAN single point, 90 runs (spin-polarised): from 46 s (48 atoms, 3×3×3 k-mesh) to 6.1 min (80 atoms, 36 k-points) on 16 vCPUs (AMD EPYC), summing to 3.3 h.", "phono3py and FourPhonon, phonon Boltzmann transport with three-phonon scattering and randomly sampled four-phonon processes, after a fit of force constants to given forces (8 atoms, 1,260 three-phonon q-points): 4.5 min on 16 vCPUs (AMD EPYC).", "Together these used 55 vCPU-hours."]}}